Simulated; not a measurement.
{"material": "amorphous Sc₀.₉Ca₀.₁O₁.₄₅ on 4H-SiC", "family": "amorphous insulators on GaN and silicon carbide", "design": {"channel": "4H-SiC", "host": "Sc", "guest": "Ca", "share": 0.1, "nitrogen": 0}, "what": "one periodic stack of amorphous Sc₀.₉Ca₀.₁O₁.₄₅ and 4H-SiC(0001), with two interfaces", "formula": "Ca4Sc36C120H24O70Si120", "method": "Quenched from the melt with the learned potential PET-MAD, and partly relaxed in r²SCAN with the channel's inner planes held. The barriers use this stack's line-up, HSE06 edges for the channel, and dielectric-dependent PBE0 edges for the vibrating glass. The channel is two mirrored halves, whose backs are capped with hydrogen and face each other across a gap.", "check_against_measurements": {"summary": "Barriers for holes were compared with 18 photoemission values from three groups, mostly of simple oxides on GaN. A change of insulator within one group's values was 0.63 eV off, against 1.03 eV for predicting no change, but among the metal oxides alone it was hardly better than predicting no change. Barriers for electrons failed the same check (1.6 eV off, no better than no change), and oxynitrides, the interface's own dipole and the other properties are unchecked.", "properties": {"barrier for holes": {"bar": "missed, with an error in a change of 0.63 eV, where 0.5 was allowed and predicting no change gives 1.03", "least_change_taken_as_resolved": "0.65 eV"}}, "failed": {"barrier for electrons": "an error in a change of 1.63 eV, against a bar of 0.50 and 1.60 for predicting no change"}}, "known_limit": "Against 12 measured cases on GaN and SiC, ten of this method's conduction edges were within about 0.8 eV, as often high as low. MgO's was about 3 eV too low, and that of an oxide of Al and Ti 1.5 eV too high. So a change in the barrier for electrons between insulators was no better than predicting none.", "caveats": ["By our own rule, a cell is partly crystallised if its cations' strongest Bragg peak is over half a perfect crystal's. Glassy ones have 0.15 to 0.4 of it, and some lie between.", "The hybrid's gaps of these glasses can miss those of real films by about 2 eV either way. Silica's is 9.9 eV against a measured 8.9 (Afanas'ev and Stesmans, 2000), and MgO's barriers on GaN are 2.3 eV for holes and 0.1 for electrons, against a measured 1.2 and 2.8 (Supardan and colleagues, 2019)."], "quench_ps": 13.8, "partly_crystallised": false, "strongest_bragg_peak_of_the_cations": 0.252, "barriers_ev": {"electrons": 0.214, "holes": 2.721}, "r2scan_gap_at_one_k_point_ev": 2.078, "largest_force_left_ev_angstrom": 0.029, "structure_from_learned_potential": {"lattice_angstrom": [[9.228, 5.328, 0.0], [-9.228, 5.328, 0.0], [0.0, 0.0, 46.87]], "sites_fractional": [["Si", 0.0001, 0.5014, 0.5848], ["Si", 0.1685, 0.8352, 0.5842], ["Si", 0.0033, 0.0009, 0.585], ["Si", 0.1673, 0.3321, 0.5871], ["Si", 0.3334, 0.666, 0.5853], ["Si", 0.3383, 0.1718, 0.5856], ["Si", 0.5024, 0.5025, 0.5833], ["Si", 0.6688, 0.8342, 0.5845], ["Si", 0.5053, 0.0021, 0.5858], ["Si", 0.6678, 0.3346, 0.5839], ["Si", 0.8353, 0.6668, 0.5841], ["Si", 0.8361, 0.1718, 0.5853], ["C", 0.1681, 0.6673, 0.5717], ["C", 0.3377, 0.0031, 0.5723], ["C", 0.1694, 0.1681, 0.572], ["C", 0.3324, 0.4995, 0.5719], ["C", 0.5005, 0.8332, 0.5718], ["C", 0.5023, 0.3356, 0.5708], ["C", 0.6692, 0.6691, 0.5708], ["C", 0.8358, 0.003, 0.5723], ["C", 0.6688, 0.168, 0.5713], ["C", 0.8346, 0.5, 0.5708], ["C", 0.002, 0.8349, 0.5708], ["C", 0.003, 0.3355, 0.572], ["Si", 0.1669, 0.6666, 0.5312], ["Si", 0.3343, 0.0008, 0.5315], ["Si", 0.1672, 0.1671, 0.5315], ["Si", 0.3324, 0.4996, 0.5313], ["Si", 0.4997, 0.8332, 0.5313], ["Si", 0.5001, 0.3334, 0.5308], ["Si", 0.6672, 0.6673, 0.5308], ["Si", 0.8338, 0.0007, 0.5314], ["Si", 0.6669, 0.1667, 0.5311], ["Si", 0.8335, 0.4999, 0.5308], ["Si", 0.0004, 0.8339, 0.5309], ["Si", 0.0006, 0.3335, 0.5315], ["C", 0.1667, 0.5, 0.5177], ["C", 0.3333, 0.8333, 0.5177], ["C", 0.1667, 1.0, 0.5177], ["C", 0.3333, 0.3333, 0.5177], ["C", 0.5, 0.6667, 0.5177], ["C", 0.5, 0.1667, 0.5177], ["C", 0.6667, 0.5, 0.5177], ["C", 0.8333, 0.8333, 0.5177], ["C", 0.6667, 1.0, 0.5177], ["C", 0.8333, 0.3333, 0.5177], ["C", 0.0, 0.6667, 0.5177], ["C", 0.0, 0.1667, 0.5177], ["Si", 0.1667, 0.5, 0.4772], ["Si", 0.3333, 0.8333, 0.4772], ["Si", 0.1667, 1.0, 0.4772], ["Si", 0.3333, 0.3333, 0.4772], ["Si", 0.5, 0.6667, 0.4772], ["Si", 0.5, 0.1667, 0.4772], ["Si", 0.6667, 0.5, 0.4772], ["Si", 0.8333, 0.8333, 0.4772], ["Si", 0.6667, 1.0, 0.4772], ["Si", 0.8333, 0.3333, 0.4772], ["Si", 0.0, 0.6667, 0.4772], ["Si", 0.0, 0.1667, 0.4772], ["C", 0.1667, 0.6667, 0.4638], ["C", 0.3333, 0.0, 0.4638], ["C", 0.1667, 0.1667, 0.4638], ["C", 0.3333, 0.5, 0.4638], ["C", 0.5, 0.8333, 0.4638], ["C", 0.5, 0.3333, 0.4638], ["C", 0.6667, 0.6667, 0.4638], ["C", 0.8333, 0.0, 0.4638], ["C", 0.6667, 0.1667, 0.4638], ["C", 0.8333, 0.5, 0.4638], ["C", 0.0, 0.8333, 0.4638], ["C", 0.0, 0.3333, 0.4638], ["Si", 0.1667, 0.6667, 0.4235], ["Si", 0.3333, 0.0, 0.4235], ["Si", 0.1667, 0.1667, 0.4235], ["Si", 0.3333, 0.5, 0.4235], ["Si", 0.5, 0.8333, 0.4235], ["Si", 0.5, 0.3333, 0.4235], ["Si", 0.6667, 0.6667, 0.4235], ["Si", 0.8333, 0.0, 0.4235], ["Si", 0.6667, 0.1667, 0.4235], ["Si", 0.8333, 0.5, 0.4235], ["Si", 0.0, 0.8333, 0.4235], ["Si", 0.0, 0.3333, 0.4235], ["C", 1.0, 0.5, 0.4102], ["C", 0.1667, 0.8333, 0.4102], ["C", 0.0, 0.0, 0.4102], ["C", 0.1667, 0.3333, 0.4102], ["C", 0.3333, 0.6667, 0.4102], ["C", 0.3333, 0.1667, 0.4102], ["C", 0.5, 0.5, 0.4102], ["C", 0.6667, 0.8333, 0.4102], ["C", 0.5, 1.0, 0.4102], ["C", 0.6667, 0.3333, 0.4102], ["C", 0.8333, 0.6667, 0.4102], ["C", 0.8333, 0.1667, 0.4102], ["Si", 1.0, 0.5, 0.3698], ["Si", 0.1667, 0.8333, 0.3698], ["Si", 0.0, 0.0, 0.3698], ["Si", 0.1667, 0.3333, 0.3698], ["Si", 0.3333, 0.6667, 0.3698], ["Si", 0.3333, 0.1667, 0.3698], ["Si", 0.5, 0.5, 0.3698], ["Si", 0.6667, 0.8333, 0.3698], ["Si", 0.5, 1.0, 0.3698], ["Si", 0.6667, 0.3333, 0.3698], ["Si", 0.8333, 0.6667, 0.3698], ["Si", 0.8333, 0.1667, 0.3698], ["C", 0.1667, 0.6667, 0.3564], ["C", 0.3333, 0.0, 0.3564], ["C", 0.1667, 0.1667, 0.3564], ["C", 0.3333, 0.5, 0.3564], ["C", 0.5, 0.8333, 0.3564], ["C", 0.5, 0.3333, 0.3564], ["C", 0.6667, 0.6667, 0.3564], ["C", 0.8333, 0.0, 0.3564], ["C", 0.6667, 0.1667, 0.3564], ["C", 0.8333, 0.5, 0.3564], ["C", 0.0, 0.8333, 0.3564], ["C", 0.0, 0.3333, 0.3564], ["H", 0.1667, 0.6667, 0.3335], ["H", 0.3333, 0.0, 0.3335], ["H", 0.1667, 0.1667, 0.3335], ["H", 0.3333, 0.5, 0.3335], ["H", 0.5, 0.8333, 0.3335], ["H", 0.5, 0.3333, 0.3335], ["H", 0.6667, 0.6667, 0.3335], ["H", 0.8333, 0.0, 0.3335], ["H", 0.6667, 0.1667, 0.3335], ["H", 0.8333, 0.5, 0.3335], ["H", 0.0, 0.8333, 0.3335], ["H", 0.0, 0.3333, 0.3335], ["Si", 0.0008, 0.5027, 0.9997], ["Si", 0.1706, 0.8343, 0.9982], ["Si", 0.002, 0.0035, 0.0001], ["Si", 0.1689, 0.3365, 0.9993], ["Si", 0.335, 0.6704, 0.0006], ["Si", 0.3367, 0.1714, 0.9992], ["Si", 0.5029, 0.506, 0.9988], ["Si", 0.6672, 0.8396, 0.0009], ["Si", 0.5048, 0.0077, 0.0006], ["Si", 0.6722, 0.3368, 0.9985], ["Si", 0.8366, 0.6708, 0.0001], ["Si", 0.8366, 0.1704, 0.0001], ["C", 0.1678, 0.6688, 0.0132], ["C", 0.3348, 0.0029, 0.0127], ["C", 0.1691, 0.1698, 0.0133], ["C", 0.3358, 0.5032, 0.0129], ["C", 0.5007, 0.8376, 0.0139], ["C", 0.5042, 0.3383, 0.0119], ["C", 0.6691, 0.6716, 0.013], ["C", 0.8356, 0.0031, 0.0135], ["C", 0.6709, 0.1718, 0.0137], ["C", 0.8351, 0.5036, 0.0133], ["C", 0.0042, 0.8366, 0.0126], ["C", 0.0026, 0.337, 0.0132], ["Si", 0.1667, 0.6672, 0.0536], ["Si", 0.3331, 0.0003, 0.0533], ["Si", 0.1671, 0.1672, 0.0535], ["Si", 0.3337, 0.5002, 0.0534], ["Si", 0.5, 0.834, 0.054], ["Si", 0.5008, 0.3342, 0.053], ["Si", 0.6669, 0.6672, 0.0535], ["Si", 0.8338, 0.0005, 0.0538], ["Si", 0.6675, 0.1679, 0.0537], ["Si", 0.8334, 0.5003, 0.0535], ["Si", 0.0011, 0.8339, 0.0533], ["Si", 0.0005, 0.334, 0.0535], ["C", 0.1667, 0.5, 0.067], ["C", 0.3333, 0.8333, 0.067], ["C", 0.1667, 1.0, 0.067], ["C", 0.3333, 0.3333, 0.067], ["C", 0.5, 0.6667, 0.067], ["C", 0.5, 0.1667, 0.067], ["C", 0.6667, 0.5, 0.067], ["C", 0.8333, 0.8333, 0.067], ["C", 0.6667, 1.0, 0.067], ["C", 0.8333, 0.3333, 0.067], ["C", 0.0, 0.6667, 0.067], ["C", 0.0, 0.1667, 0.067], ["Si", 0.1667, 0.5, 0.1074], ["Si", 0.3333, 0.8333, 0.1074], ["Si", 0.1667, 1.0, 0.1074], ["Si", 0.3333, 0.3333, 0.1074], ["Si", 0.5, 0.6667, 0.1074], ["Si", 0.5, 0.1667, 0.1074], ["Si", 0.6667, 0.5, 0.1074], ["Si", 0.8333, 0.8333, 0.1074], ["Si", 0.6667, 1.0, 0.1074], ["Si", 0.8333, 0.3333, 0.1074], ["Si", 0.0, 0.6667, 0.1074], ["Si", 0.0, 0.1667, 0.1074], ["C", 0.1667, 0.6667, 0.1209], ["C", 0.3333, 0.0, 0.1209], ["C", 0.1667, 0.1667, 0.1209], ["C", 0.3333, 0.5, 0.1209], ["C", 0.5, 0.8333, 0.1209], ["C", 0.5, 0.3333, 0.1209], ["C", 0.6667, 0.6667, 0.1209], ["C", 0.8333, 0.0, 0.1209], ["C", 0.6667, 0.1667, 0.1209], ["C", 0.8333, 0.5, 0.1209], ["C", 0.0, 0.8333, 0.1209], ["C", 0.0, 0.3333, 0.1209], ["Si", 0.1667, 0.6667, 0.1612], ["Si", 0.3333, 0.0, 0.1612], ["Si", 0.1667, 0.1667, 0.1612], ["Si", 0.3333, 0.5, 0.1612], ["Si", 0.5, 0.8333, 0.1612], ["Si", 0.5, 0.3333, 0.1612], ["Si", 0.6667, 0.6667, 0.1612], ["Si", 0.8333, 0.0, 0.1612], ["Si", 0.6667, 0.1667, 0.1612], ["Si", 0.8333, 0.5, 0.1612], ["Si", 0.0, 0.8333, 0.1612], ["Si", 0.0, 0.3333, 0.1612], ["C", 1.0, 0.5, 0.1745], ["C", 0.1667, 0.8333, 0.1745], ["C", 0.0, 0.0, 0.1745], ["C", 0.1667, 0.3333, 0.1745], ["C", 0.3333, 0.6667, 0.1745], ["C", 0.3333, 0.1667, 0.1745], ["C", 0.5, 0.5, 0.1745], ["C", 0.6667, 0.8333, 0.1745], ["C", 0.5, 1.0, 0.1745], ["C", 0.6667, 0.3333, 0.1745], ["C", 0.8333, 0.6667, 0.1745], ["C", 0.8333, 0.1667, 0.1745], ["Si", 1.0, 0.5, 0.2149], ["Si", 0.1667, 0.8333, 0.2149], ["Si", 0.0, 0.0, 0.2149], ["Si", 0.1667, 0.3333, 0.2149], ["Si", 0.3333, 0.6667, 0.2149], ["Si", 0.3333, 0.1667, 0.2149], ["Si", 0.5, 0.5, 0.2149], ["Si", 0.6667, 0.8333, 0.2149], ["Si", 0.5, 1.0, 0.2149], ["Si", 0.6667, 0.3333, 0.2149], ["Si", 0.8333, 0.6667, 0.2149], ["Si", 0.8333, 0.1667, 0.2149], ["C", 0.1667, 0.6667, 0.2283], ["C", 0.3333, 0.0, 0.2283], ["C", 0.1667, 0.1667, 0.2283], ["C", 0.3333, 0.5, 0.2283], ["C", 0.5, 0.8333, 0.2283], ["C", 0.5, 0.3333, 0.2283], ["C", 0.6667, 0.6667, 0.2283], ["C", 0.8333, 0.0, 0.2283], ["C", 0.6667, 0.1667, 0.2283], ["C", 0.8333, 0.5, 0.2283], ["C", 0.0, 0.8333, 0.2283], ["C", 0.0, 0.3333, 0.2283], ["H", 0.1667, 0.6667, 0.2512], ["H", 0.3333, 0.0, 0.2512], ["H", 0.1667, 0.1667, 0.2512], ["H", 0.3333, 0.5, 0.2512], ["H", 0.5, 0.8333, 0.2512], ["H", 0.5, 0.3333, 0.2512], ["H", 0.6667, 0.6667, 0.2512], ["H", 0.8333, 0.0, 0.2512], ["H", 0.6667, 0.1667, 0.2512], ["H", 0.8333, 0.5, 0.2512], ["H", 0.0, 0.8333, 0.2512], ["H", 0.0, 0.3333, 0.2512], ["O", 0.3536, 0.7374, 0.907], ["O", 0.6616, 0.9763, 0.7872], ["Sc", 0.8238, 0.3499, 0.648], ["O", 0.2192, 0.7264, 0.7981], ["Sc", 0.4552, 0.7889, 0.7087], ["O", 0.8866, 0.6977, 0.7184], ["O", 0.6884, 0.3363, 0.9637], ["O", 0.2496, 0.1488, 0.7626], ["O", 0.5169, 0.5249, 0.6713], ["O", 0.4375, 0.775, 0.8471], ["Sc", 0.3834, 0.4688, 0.7043], ["Sc", 0.7048, 0.8683, 0.7572], ["O", 0.8885, 0.996, 0.7348], ["O", 0.5675, 0.0106, 0.9118], ["Sc", 0.5396, 0.8681, 0.8835], ["O", 0.442, 0.7029, 0.7771], ["O", 0.7614, 0.3467, 0.9084], ["Sc", 0.897, 0.416, 0.7625], ["O", 0.506, 0.5091, 0.6182], ["Sc", 0.951, 0.9123, 0.7023], ["O", 0.0045, 0.0086, 0.9647], ["O", 0.4299, 0.1008, 0.7335], ["Sc", 0.0968, 0.4204, 0.7081], ["O", 0.5188, 0.4312, 0.7907], ["O", 0.6813, 0.2912, 0.7573], ["O", 0.355, 0.1874, 0.6205], ["Sc", 0.0803, 0.1587, 0.6515], ["O", 0.4272, 0.2054, 0.6768], ["O", 0.7066, 0.7036, 0.7754], ["Sc", 0.7075, 0.1827, 0.9345], ["O", 0.8257, 0.7776, 0.6709], ["Ca", 0.6156, 0.2645, 0.7055], ["Sc", 0.2789, 0.5664, 0.8781], ["O", 0.6222, 0.9735, 0.7284], ["Sc", 0.7159, 0.6035, 0.693], ["O", 0.9985, 0.5095, 0.9648], ["O", 0.3325, 0.1712, 0.9642], ["Sc", 0.9556, 0.3928, 0.8926], ["Sc", 0.0106, 0.1837, 0.9379], ["O", 0.1924, 0.2785, 0.6966], ["Sc", 0.1642, 0.6171, 0.9361], ["O", 0.9954, 0.4998, 0.6201], ["Sc", 0.5242, 0.3634, 0.6449], ["O", 0.7191, 0.6322, 0.8434], ["O", 0.5082, 0.5214, 0.9636], ["Sc", 0.505, 0.6703, 0.644], ["O", 0.2928, 0.7947, 0.7351], ["O", 0.5192, 0.0046, 0.6209], ["O", 0.1274, 0.0149, 0.6722], ["Ca", 0.3417, 0.3693, 0.929], ["O", 0.1681, 0.3343, 0.9646], ["O", 0.0073, 0.5931, 0.9108], ["O", 0.27, 0.4652, 0.7426], ["Sc", 0.5912, 0.0768, 0.7618], ["Sc", 0.1721, 0.0115, 0.9435], ["Sc", 0.2653, 0.9586, 0.7584], ["O", 0.495, 0.3986, 0.7298], ["O", 0.8818, 0.1928, 0.9094], ["Sc", 0.0591, 0.5529, 0.8177], ["O", 0.1736, 0.8332, 0.9628], ["O", 0.8318, 0.1804, 0.6207], ["O", 0.667, 0.3364, 0.6191], ["Sc", 0.6209, 0.606, 0.8795], ["O", 0.1363, 0.9329, 0.7235], ["O", 0.0642, 0.4261, 0.7859], ["Sc", 0.722, 0.5771, 0.8054], ["O", 0.8315, 0.6711, 0.9648], ["Sc", 0.8107, 0.1047, 0.7072], ["O", 0.9274, 0.2715, 0.7331], ["Sc", 0.9888, 0.8143, 0.6428], ["O", 0.5379, 0.8428, 0.6701], ["O", 0.8415, 0.6682, 0.6184], ["O", 0.0494, 0.5496, 0.7346], ["Sc", 0.6763, 0.6877, 0.9429], ["Ca", 0.0913, 0.2311, 0.7611], ["Sc", 0.6879, 0.0094, 0.6459], ["O", 0.5189, 0.0172, 0.9658], ["O", 0.6618, 0.8336, 0.6199], ["Sc", 0.8283, 0.5113, 0.9357], ["O", 0.4263, 0.0189, 0.7881], ["Sc", 0.4438, 0.8407, 0.807], ["O", 0.7132, 0.1678, 0.6755], ["Sc", 0.1559, 0.5973, 0.6501], ["O", 0.6927, 0.5618, 0.9143], ["O", 0.8421, 0.1677, 0.9653], ["Sc", 0.2332, 0.6176, 0.7629], ["Sc", 0.4995, 0.562, 0.762], ["O", 0.1557, 0.1437, 0.9178], ["O", 0.0827, 0.4859, 0.8557], ["O", 0.5589, 0.6843, 0.7231], ["Sc", 0.0861, 0.7275, 0.7125], ["O", 0.8816, 0.528, 0.7974], ["O", 0.1653, 0.8332, 0.619], ["Sc", 0.4667, 0.2691, 0.7644], ["O", 0.3306, 0.658, 0.6213], ["O", 0.0069, 0.9974, 0.6203], ["Ca", 0.3375, 0.0021, 0.6475], ["O", 0.408, 0.4885, 0.8825], ["O", 0.6317, 0.7748, 0.9051], ["Sc", 0.4948, 0.852, 0.9428], ["O", 0.6566, 0.8422, 0.9656], ["O", 0.0062, 0.4199, 0.6723], ["O", 0.3368, 0.6812, 0.9655], ["O", 0.893, 0.0571, 0.6743], ["O", 0.1137, 0.7374, 0.6705], ["O", 0.7205, 0.4403, 0.6723], ["Sc", 0.2745, 0.1361, 0.7063], ["O", 0.1594, 0.3194, 0.6219], ["O", 0.1541, 0.4487, 0.912], ["O", 0.2903, 0.5918, 0.6875]]}, "structure_after_r2scan": {"lattice_angstrom": [[9.228, 5.328, 0.0], [-9.228, 5.328, 0.0], [0.0, 0.0, 46.87]], "sites_fractional": [["Si", 0.9971, 0.4971, 0.5849], ["Si", 0.1656, 0.8315, 0.584], ["Si", 0.0, 0.9966, 0.5848], ["Si", 0.1644, 0.3279, 0.5872], ["Si", 0.3312, 0.662, 0.5853], ["Si", 0.3352, 0.1674, 0.5854], ["Si", 0.5, 0.498, 0.5831], ["Si", 0.6657, 0.8295, 0.5842], ["Si", 0.5025, 0.998, 0.5855], ["Si", 0.6657, 0.3308, 0.5837], ["Si", 0.8322, 0.6628, 0.5838], ["Si", 0.8332, 0.1672, 0.5852], ["C", 0.1658, 0.6637, 0.572], ["C", 0.3352, 0.9995, 0.5722], ["C", 0.1667, 0.1645, 0.5722], ["C", 0.3303, 0.4958, 0.572], ["C", 0.4981, 0.8296, 0.5718], ["C", 0.5, 0.3318, 0.5708], ["C", 0.6665, 0.6652, 0.5707], ["C", 0.8331, 0.9991, 0.5723], ["C", 0.6666, 0.1645, 0.5713], ["C", 0.8324, 0.4968, 0.5708], ["C", 0.9992, 0.8314, 0.5707], ["C", 0.0005, 0.3318, 0.5722], ["Si", 0.1665, 0.6658, 0.5312], ["Si", 0.3339, 0.0002, 0.5314], ["Si", 0.1668, 0.1665, 0.5315], ["Si", 0.332, 0.4988, 0.5314], ["Si", 0.4992, 0.8324, 0.5312], ["Si", 0.4998, 0.3328, 0.5308], ["Si", 0.6667, 0.6666, 0.5307], ["Si", 0.8333, 1.0, 0.5313], ["Si", 0.6667, 0.1662, 0.531], ["Si", 0.8332, 0.4993, 0.5308], ["Si", 0.9999, 0.8333, 0.5308], ["Si", 0.0002, 0.3329, 0.5315], ["C", 0.1667, 0.5, 0.5177], ["C", 0.3333, 0.8333, 0.5177], ["C", 0.1667, 1.0, 0.5177], ["C", 0.3333, 0.3333, 0.5177], ["C", 0.5, 0.6667, 0.5177], ["C", 0.5, 0.1667, 0.5177], ["C", 0.6667, 0.5, 0.5177], ["C", 0.8333, 0.8333, 0.5177], ["C", 0.6667, 1.0, 0.5177], ["C", 0.8333, 0.3333, 0.5177], ["C", 0.0, 0.6667, 0.5177], ["C", 0.0, 0.1667, 0.5177], ["Si", 0.1667, 0.5, 0.4772], ["Si", 0.3333, 0.8333, 0.4772], ["Si", 0.1667, 1.0, 0.4772], ["Si", 0.3333, 0.3333, 0.4772], ["Si", 0.5, 0.6667, 0.4772], ["Si", 0.5, 0.1667, 0.4772], ["Si", 0.6667, 0.5, 0.4772], ["Si", 0.8333, 0.8333, 0.4772], ["Si", 0.6667, 1.0, 0.4772], ["Si", 0.8333, 0.3333, 0.4772], ["Si", 0.0, 0.6667, 0.4772], ["Si", 0.0, 0.1667, 0.4772], ["C", 0.1667, 0.6667, 0.4638], ["C", 0.3333, 0.0, 0.4638], ["C", 0.1667, 0.1667, 0.4638], ["C", 0.3333, 0.5, 0.4638], ["C", 0.5, 0.8333, 0.4638], ["C", 0.5, 0.3333, 0.4638], ["C", 0.6667, 0.6667, 0.4638], ["C", 0.8333, 0.0, 0.4638], ["C", 0.6667, 0.1667, 0.4638], ["C", 0.8333, 0.5, 0.4638], ["C", 0.0, 0.8333, 0.4638], ["C", 0.0, 0.3333, 0.4638], ["Si", 0.1667, 0.6667, 0.4235], ["Si", 0.3333, 0.0, 0.4235], ["Si", 0.1667, 0.1667, 0.4235], ["Si", 0.3333, 0.5, 0.4235], ["Si", 0.5, 0.8333, 0.4235], ["Si", 0.5, 0.3333, 0.4235], ["Si", 0.6667, 0.6667, 0.4235], ["Si", 0.8333, 0.0, 0.4235], ["Si", 0.6667, 0.1667, 0.4235], ["Si", 0.8333, 0.5, 0.4235], ["Si", 0.0, 0.8333, 0.4235], ["Si", 0.0, 0.3333, 0.4235], ["C", 1.0, 0.5, 0.4102], ["C", 0.1667, 0.8333, 0.4102], ["C", 0.0, 0.0, 0.4102], ["C", 0.1667, 0.3333, 0.4102], ["C", 0.3333, 0.6667, 0.4102], ["C", 0.3333, 0.1667, 0.4102], ["C", 0.5, 0.5, 0.4102], ["C", 0.6667, 0.8333, 0.4102], ["C", 0.5, 1.0, 0.4102], ["C", 0.6667, 0.3333, 0.4102], ["C", 0.8333, 0.6667, 0.4102], ["C", 0.8333, 0.1667, 0.4102], ["Si", 1.0, 0.5, 0.3698], ["Si", 0.1667, 0.8333, 0.3698], ["Si", 0.0, 0.0, 0.3698], ["Si", 0.1667, 0.3333, 0.3698], ["Si", 0.3333, 0.6667, 0.3698], ["Si", 0.3333, 0.1667, 0.3698], ["Si", 0.5, 0.5, 0.3698], ["Si", 0.6667, 0.8333, 0.3698], ["Si", 0.5, 1.0, 0.3698], ["Si", 0.6667, 0.3333, 0.3698], ["Si", 0.8333, 0.6667, 0.3698], ["Si", 0.8333, 0.1667, 0.3698], ["C", 0.1667, 0.6667, 0.3564], ["C", 0.3333, 0.0, 0.3564], ["C", 0.1667, 0.1667, 0.3564], ["C", 0.3333, 0.5, 0.3564], ["C", 0.5, 0.8333, 0.3564], ["C", 0.5, 0.3333, 0.3564], ["C", 0.6667, 0.6667, 0.3564], ["C", 0.8333, 0.0, 0.3564], ["C", 0.6667, 0.1667, 0.3564], ["C", 0.8333, 0.5, 0.3564], ["C", 0.0, 0.8333, 0.3564], ["C", 0.0, 0.3333, 0.3564], ["H", 0.1667, 0.6667, 0.3335], ["H", 0.3333, 0.0, 0.3335], ["H", 0.1667, 0.1667, 0.3335], ["H", 0.3333, 0.5, 0.3335], ["H", 0.5, 0.8333, 0.3335], ["H", 0.5, 0.3333, 0.3335], ["H", 0.6667, 0.6667, 0.3335], ["H", 0.8333, 0.0, 0.3335], ["H", 0.6667, 0.1667, 0.3335], ["H", 0.8333, 0.5, 0.3335], ["H", 0.0, 0.8333, 0.3335], ["H", 0.0, 0.3333, 0.3335], ["Si", 0.9983, 0.5004, 0.0007], ["Si", 0.1685, 0.8334, 0.9991], ["Si", 0.9992, 0.0016, 0.0002], ["Si", 0.1666, 0.3362, 0.9991], ["Si", 0.3307, 0.6668, 0.0017], ["Si", 0.3343, 0.1695, 0.9994], ["Si", 0.5006, 0.5032, 0.9987], ["Si", 0.664, 0.8359, 0.0003], ["Si", 0.5026, 0.0061, 0.0009], ["Si", 0.6701, 0.3338, 0.9986], ["Si", 0.8349, 0.6685, 0.9999], ["Si", 0.8351, 0.1684, 0.9999], ["C", 0.1651, 0.6672, 0.0139], ["C", 0.3338, 0.0024, 0.0131], ["C", 0.1669, 0.1691, 0.0129], ["C", 0.3341, 0.5008, 0.0131], ["C", 0.4985, 0.8354, 0.0137], ["C", 0.5023, 0.3361, 0.0118], ["C", 0.6672, 0.6694, 0.0127], ["C", 0.8324, 0.0004, 0.0131], ["C", 0.6695, 0.1695, 0.0137], ["C", 0.8326, 0.5015, 0.0134], ["C", 0.0014, 0.835, 0.0127], ["C", 0.0007, 0.3347, 0.0134], ["Si", 0.1661, 0.6669, 0.0539], ["Si", 0.3331, 0.0003, 0.0534], ["Si", 0.1667, 0.1672, 0.0533], ["Si", 0.3333, 0.4995, 0.0535], ["Si", 0.4997, 0.8337, 0.0539], ["Si", 0.5006, 0.3338, 0.0529], ["Si", 0.6667, 0.667, 0.0534], ["Si", 0.8331, 0.9999, 0.0536], ["Si", 0.6674, 0.1675, 0.0537], ["Si", 0.8329, 0.5, 0.0535], ["Si", 0.0004, 0.8335, 0.0533], ["Si", 0.0001, 0.3333, 0.0536], ["C", 0.1667, 0.5, 0.067], ["C", 0.3333, 0.8333, 0.067], ["C", 0.1667, 1.0, 0.067], ["C", 0.3333, 0.3333, 0.067], ["C", 0.5, 0.6667, 0.067], ["C", 0.5, 0.1667, 0.067], ["C", 0.6667, 0.5, 0.067], ["C", 0.8333, 0.8333, 0.067], ["C", 0.6667, 1.0, 0.067], ["C", 0.8333, 0.3333, 0.067], ["C", 0.0, 0.6667, 0.067], ["C", 0.0, 0.1667, 0.067], ["Si", 0.1667, 0.5, 0.1074], ["Si", 0.3333, 0.8333, 0.1074], ["Si", 0.1667, 1.0, 0.1074], ["Si", 0.3333, 0.3333, 0.1074], ["Si", 0.5, 0.6667, 0.1074], ["Si", 0.5, 0.1667, 0.1074], ["Si", 0.6667, 0.5, 0.1074], ["Si", 0.8333, 0.8333, 0.1074], ["Si", 0.6667, 1.0, 0.1074], ["Si", 0.8333, 0.3333, 0.1074], ["Si", 0.0, 0.6667, 0.1074], ["Si", 0.0, 0.1667, 0.1074], ["C", 0.1667, 0.6667, 0.1209], ["C", 0.3333, 0.0, 0.1209], ["C", 0.1667, 0.1667, 0.1209], ["C", 0.3333, 0.5, 0.1209], ["C", 0.5, 0.8333, 0.1209], ["C", 0.5, 0.3333, 0.1209], ["C", 0.6667, 0.6667, 0.1209], ["C", 0.8333, 0.0, 0.1209], ["C", 0.6667, 0.1667, 0.1209], ["C", 0.8333, 0.5, 0.1209], ["C", 0.0, 0.8333, 0.1209], ["C", 0.0, 0.3333, 0.1209], ["Si", 0.1667, 0.6667, 0.1612], ["Si", 0.3333, 0.0, 0.1612], ["Si", 0.1667, 0.1667, 0.1612], ["Si", 0.3333, 0.5, 0.1612], ["Si", 0.5, 0.8333, 0.1612], ["Si", 0.5, 0.3333, 0.1612], ["Si", 0.6667, 0.6667, 0.1612], ["Si", 0.8333, 0.0, 0.1612], ["Si", 0.6667, 0.1667, 0.1612], ["Si", 0.8333, 0.5, 0.1612], ["Si", 0.0, 0.8333, 0.1612], ["Si", 0.0, 0.3333, 0.1612], ["C", 1.0, 0.5, 0.1745], ["C", 0.1667, 0.8333, 0.1745], ["C", 0.0, 0.0, 0.1745], ["C", 0.1667, 0.3333, 0.1745], ["C", 0.3333, 0.6667, 0.1745], ["C", 0.3333, 0.1667, 0.1745], ["C", 0.5, 0.5, 0.1745], ["C", 0.6667, 0.8333, 0.1745], ["C", 0.5, 1.0, 0.1745], ["C", 0.6667, 0.3333, 0.1745], ["C", 0.8333, 0.6667, 0.1745], ["C", 0.8333, 0.1667, 0.1745], ["Si", 1.0, 0.5, 0.2149], ["Si", 0.1667, 0.8333, 0.2149], ["Si", 0.0, 0.0, 0.2149], ["Si", 0.1667, 0.3333, 0.2149], ["Si", 0.3333, 0.6667, 0.2149], ["Si", 0.3333, 0.1667, 0.2149], ["Si", 0.5, 0.5, 0.2149], ["Si", 0.6667, 0.8333, 0.2149], ["Si", 0.5, 1.0, 0.2149], ["Si", 0.6667, 0.3333, 0.2149], ["Si", 0.8333, 0.6667, 0.2149], ["Si", 0.8333, 0.1667, 0.2149], ["C", 0.1667, 0.6667, 0.2283], ["C", 0.3333, 0.0, 0.2283], ["C", 0.1667, 0.1667, 0.2283], ["C", 0.3333, 0.5, 0.2283], ["C", 0.5, 0.8333, 0.2283], ["C", 0.5, 0.3333, 0.2283], ["C", 0.6667, 0.6667, 0.2283], ["C", 0.8333, 0.0, 0.2283], ["C", 0.6667, 0.1667, 0.2283], ["C", 0.8333, 0.5, 0.2283], ["C", 0.0, 0.8333, 0.2283], ["C", 0.0, 0.3333, 0.2283], ["H", 0.1667, 0.6667, 0.2512], ["H", 0.3333, 0.0, 0.2512], ["H", 0.1667, 0.1667, 0.2512], ["H", 0.3333, 0.5, 0.2512], ["H", 0.5, 0.8333, 0.2512], ["H", 0.5, 0.3333, 0.2512], ["H", 0.6667, 0.6667, 0.2512], ["H", 0.8333, 0.0, 0.2512], ["H", 0.6667, 0.1667, 0.2512], ["H", 0.8333, 0.5, 0.2512], ["H", 0.0, 0.8333, 0.2512], ["H", 0.0, 0.3333, 0.2512], ["O", 0.347, 0.697, 0.9084], ["O", 0.6413, 0.9426, 0.7866], ["Sc", 0.8182, 0.3358, 0.6476], ["O", 0.2026, 0.7001, 0.7974], ["Sc", 0.4405, 0.7647, 0.708], ["O", 0.878, 0.6765, 0.7184], ["O", 0.686, 0.3297, 0.9639], ["O", 0.2335, 0.118, 0.7635], ["O", 0.5106, 0.5098, 0.6715], ["O", 0.4227, 0.75, 0.8472], ["Sc", 0.3754, 0.4473, 0.7044], ["Sc", 0.6857, 0.8347, 0.7565], ["O", 0.8701, 0.965, 0.7344], ["O", 0.5538, 0.9848, 0.9118], ["Sc", 0.5249, 0.837, 0.8847], ["O", 0.4223, 0.6676, 0.7785], ["O", 0.7529, 0.33, 0.9087], ["Sc", 0.8846, 0.3858, 0.7621], ["O", 0.5033, 0.5, 0.6181], ["Sc", 0.9441, 0.8926, 0.7022], ["O", 0.0024, 0.0071, 0.9648], ["O", 0.4152, 0.0736, 0.733], ["Sc", 0.0862, 0.3926, 0.7079], ["O", 0.5036, 0.3991, 0.7913], ["O", 0.6679, 0.2607, 0.757], ["O", 0.3499, 0.1795, 0.6205], ["Sc", 0.0743, 0.1471, 0.6512], ["O", 0.4205, 0.1907, 0.6767], ["O", 0.6892, 0.6707, 0.775], ["Sc", 0.6967, 0.1645, 0.9348], ["O", 0.8195, 0.7612, 0.6709], ["Ca", 0.6055, 0.2445, 0.7057], ["Sc", 0.2686, 0.5335, 0.8779], ["O", 0.6059, 0.9447, 0.7281], ["Sc", 0.7104, 0.5861, 0.6924], ["O", 0.9948, 0.5018, 0.9658], ["O", 0.3269, 0.1679, 0.9643], ["Sc", 0.9406, 0.3658, 0.8916], ["Sc", 0.0105, 0.1793, 0.9366], ["O", 0.1836, 0.258, 0.6961], ["Sc", 0.1587, 0.5573, 0.9378], ["O", 0.99, 0.4919, 0.6203], ["Sc", 0.5181, 0.3503, 0.6444], ["O", 0.7165, 0.6018, 0.8429], ["O", 0.5051, 0.5158, 0.9635], ["Sc", 0.5025, 0.6582, 0.6434], ["O", 0.2789, 0.7682, 0.735], ["O", 0.5147, 0.9976, 0.6206], ["O", 0.1204, 0.9988, 0.6716], ["Ca", 0.3462, 0.3499, 0.9297], ["O", 0.1658, 0.3431, 0.9639], ["O", 0.0114, 0.5596, 0.9119], ["O", 0.2543, 0.4364, 0.7425], ["Sc", 0.5741, 0.0462, 0.7613], ["Sc", 0.1663, 0.0025, 0.9444], ["Sc", 0.2489, 0.9306, 0.7581], ["O", 0.474, 0.3662, 0.7306], ["O", 0.8661, 0.1685, 0.9093], ["Sc", 0.0453, 0.5246, 0.8174], ["O", 0.1727, 0.8361, 0.9641], ["O", 0.8264, 0.1703, 0.6208], ["O", 0.6637, 0.3289, 0.619], ["Sc", 0.6211, 0.5847, 0.8795], ["O", 0.1272, 0.91, 0.7225], ["O", 0.0526, 0.3983, 0.7857], ["Sc", 0.7091, 0.5457, 0.8049], ["O", 0.8296, 0.665, 0.9645], ["Sc", 0.7956, 0.0769, 0.7069], ["O", 0.9171, 0.2432, 0.7329], ["Sc", 0.985, 0.805, 0.6421], ["O", 0.5324, 0.8273, 0.6703], ["O", 0.8355, 0.6614, 0.6182], ["O", 0.0349, 0.5221, 0.7342], ["Sc", 0.6743, 0.6787, 0.9422], ["Ca", 0.0793, 0.2057, 0.7619], ["Sc", 0.6781, 0.9969, 0.6451], ["O", 0.5152, 0.0133, 0.9659], ["O", 0.6566, 0.8243, 0.6197], ["Sc", 0.8307, 0.4989, 0.9366], ["O", 0.4107, 0.9941, 0.7876], ["Sc", 0.4274, 0.8122, 0.8074], ["O", 0.7043, 0.1505, 0.6757], ["Sc", 0.1508, 0.5768, 0.65], ["O", 0.6921, 0.5468, 0.9149], ["O", 0.8416, 0.1659, 0.965], ["Sc", 0.2189, 0.5902, 0.7627], ["Sc", 0.4808, 0.5287, 0.7629], ["O", 0.152, 0.1315, 0.9172], ["O", 0.0725, 0.4592, 0.8547], ["O", 0.5401, 0.6574, 0.7242], ["Sc", 0.0752, 0.7019, 0.7118], ["O", 0.8664, 0.4939, 0.7969], ["O", 0.1606, 0.8296, 0.6187], ["Sc", 0.4508, 0.2361, 0.7653], ["O", 0.3289, 0.6511, 0.6214], ["O", 0.0011, 0.989, 0.6202], ["Ca", 0.3328, 0.9908, 0.6469], ["O", 0.4081, 0.469, 0.8825], ["O", 0.6382, 0.7579, 0.9022], ["Sc", 0.477, 0.8397, 0.9446], ["O", 0.6473, 0.8319, 0.9647], ["O", 0.9991, 0.3997, 0.6721], ["O", 0.3252, 0.6697, 0.9665], ["O", 0.8877, 0.0418, 0.6743], ["O", 0.1106, 0.7194, 0.6703], ["O", 0.7138, 0.4224, 0.6726], ["Sc", 0.2662, 0.1157, 0.7057], ["O", 0.155, 0.3142, 0.6223], ["O", 0.1401, 0.4011, 0.9101], ["O", 0.2803, 0.5685, 0.6878]]}, "definitions": "The barrier for holes is the channel's valence edge less the insulator's, and that for electrons is the insulator's conduction edge less the channel's. By our own rule, the glass's valence edge passes over one filled level for every 20 anions, which in oxides usually puts it 0.2 to 0.7 eV under the highest, and with nitrogen can put it further. Its conduction edge passes over up to as many empty levels that are spread over fewer than ten atoms.", "run_times": ["r²SCAN and HSE06 on the channel's crystal (8 atoms): 8 s on 16 vCPUs (Intel Xeon).", "melt, quench and vibrations of the glass with PET-MAD, 6 runs (108 atoms): 1,963 to 2,852 s each on 4 vCPUs (AMD EPYC).", "r²SCAN relaxation of the glass in the DFT code, 6 runs (108 atoms): 158 to 622 s each on 16 vCPUs (AMD EPYC, Intel Xeon).", "levels of the glass in the DFT code, once with HSE06 and twice with dielectric-dependent PBE0, 6 runs (108 atoms): 505 to 975 s each on 16 vCPUs (AMD EPYC, Intel Xeon).", "melt and quench of the insulator on the channel with PET-MAD, 10 runs (278 atoms): 861 to 1,828 s each on 16 vCPUs (AMD EPYC, Intel Xeon).", "r²SCAN relaxation of the stack in the DFT code, 10 runs (374 atoms): 223 to 582 s each on 16 vCPUs (Intel Xeon)."]}